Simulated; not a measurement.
{"formula": "Ag4TiTe4", "space_group": "I-42m", "property": "lattice thermal conductivity", "of": {"temperature_K": 300}, "method": {"name": "the phonons' Boltzmann equation with three-phonon, four-phonon and isotope scattering, and wave-like tunnelling between branches, on forces from r²SCAN+rVV10", "program": "The DFT code, phono3py 4.13 and FourPhonon 1.3, with our own scripts for the force constants", "known_error": "In our test of r²SCAN near 300 K on 7 crystals with such strongly damped phonons, it was typically a factor of 1.4 from the measured value, and mostly too low."}, "notes": ["The crystal is taken as perfectly ordered, and any mixing of its elements on one kind of site, as in a solid solution, would usually lower the conductivity, and greatly if their masses differ widely.", "The conductivity is a mean over directions, for the perfect lattice as it is at 0 K, whether or not that survives to this temperature.", "The force constants were fitted to the forces in 132 randomly displaced supercells, with Born charges found by perturbation theory with r²SCAN.", "The strongest bonds set the cubic forces' share, which says little of a loosely held atom.", "The carriers' medians are weighted by the heat that each mode carries, and that of the free path needn't be the product of the other two. These medians follow whichever modes still carry the heat, so more scattering can raise them.", "Branches are counted from the lowest at each wavevector.", "The phonons' mesh has 1,210 wavevectors, and a listed mode's share of the heat is that of all its equivalent wavevectors together. The modes nearest Γ also stand for the longer waves that the mesh misses, so their shares, and those of the lowest frequencies, depend on the mesh. The four-phonon rates are sampled at random, so the lifetime and share of a mode that is scattered mostly that way can be far off.", "Tunnelling between branches is in the conductivity, and is left out of the shares of the heat and of the medians.", "An element's sites are numbered in the order in which the structure lists them.", "Wavevectors q are in the reciprocal axes of the conventional cell.", "The values leave out spin–orbit coupling.", "The remaining notes are on the crystal's structure and ground state.", "r²SCAN+rVV10 puts Cu's and Ag's filled d levels too high, so such a compound's gap is typically 0.6 to 1.1 eV too narrow, and can close.", "With spin–orbit coupling a gap in r²SCAN+rVV10 is usually too narrow, so it needn't be nearer the real one than the gap without."], "caution": "Some of these results are doubtful; see the notes after them.", "structure": {"cell": {"a": 6.408, "c": 12.61}, "sites": [["Ag", "4c", 0, 0.5, 0], ["Ag", "4e", 0, 0, 0.2505], ["Ti", "2a", 0, 0, 0], ["Te", "8i", 0.2428, 0.2428, 0.1226]], "relaxed_in": "r²SCAN+rVV10", "starting_structure": "a calculated one, made by putting other elements into a structure from the Materials Project or the Crystallography Open Database and relaxing it with the learned potential PET-OMat"}, "values": {"conductivity_W_per_m_K": 0.62, "conductivity_by_axis_W_per_m_K": {"a": 0.7, "b": 0.7, "c": 0.46}, "isotopically_pure_conductivity_W_per_m_K": 0.62, "conductivity_in_100_nm_grains_W_per_m_K": 0.44, "conductivity_by_axis_within_one_100_nm_grain_W_per_m_K": {"a": 0.49, "b": 0.49, "c": 0.32}, "frequency_below_which_heat_is_carried_in_100_nm_grains_cm-1": {"50%": 21, "90%": 66}, "percent_of_heat_by_the_lowest_three_branches_in_100_nm_grains": 68, "lattice_thermal_diffusivity_mm2_per_s": 0.44, "isochoric_heat_capacity_MJ_per_m3_K": 1.39, "heat_carriers": {"median_free_path_nm": 36, "median_speed_km_per_s": 1.2, "median_lifetime_ps": 28, "percent_of_heat_capacity_that_carries_half_the_heat": 0.32}, "frequency_below_which_heat_is_carried_cm-1": {"50%": 16, "90%": 47}, "percent_of_heat_by_frequency_cm-1": {"0 to 10": 24, "10 to 20": 39, "20 to 30": 16, "30 to 40": 7, "40 to 50": 5, "50 to 60": 1, "60 to 70": 2, "70 to 80": 1, "over 80": 4}, "percent_of_heat_by_branch": {"1": 27, "2": 35, "3": 16, "4": 3, "5": 4, "6": 7, "7 to 27": 9}, "modes_that_carry_the_most_heat": [{"branch": 2, "at": "q = (1/11, 0, 0)", "equivalent_wavevectors": 4, "frequency_cm-1": 8, "speed_km_per_s": 1.7, "lifetime_ps": 140, "percent_of_heat": 7.1}, {"branch": 3, "at": "q = (1/11, 0, 0)", "equivalent_wavevectors": 4, "frequency_cm-1": 14, "speed_km_per_s": 3.0, "lifetime_ps": 31, "percent_of_heat": 4.9}, {"branch": 2, "at": "q = (1/11, 0, 1/5)", "equivalent_wavevectors": 8, "frequency_cm-1": 11, "speed_km_per_s": 1.5, "lifetime_ps": 62, "percent_of_heat": 4.6}, {"branch": 1, "at": "q = (1/11, 0, 1/5)", "equivalent_wavevectors": 8, "frequency_cm-1": 9, "speed_km_per_s": 1.2, "lifetime_ps": 97, "percent_of_heat": 4.2}, {"branch": 1, "at": "q = (1/11, 0, 0)", "equivalent_wavevectors": 4, "frequency_cm-1": 6, "speed_km_per_s": 1.3, "lifetime_ps": 150, "percent_of_heat": 4.1}, {"branch": 2, "at": "q = (1/11, 1/11, 0)", "equivalent_wavevectors": 4, "frequency_cm-1": 9, "speed_km_per_s": 1.3, "lifetime_ps": 130, "percent_of_heat": 3.4}, {"branch": 3, "at": "q = (0, 0, 1/5)", "equivalent_wavevectors": 2, "frequency_cm-1": 16, "speed_km_per_s": 3.0, "lifetime_ps": 38, "percent_of_heat": 3.4}, {"branch": 2, "at": "q = (1/11, 1/11, 1/5)", "equivalent_wavevectors": 8, "frequency_cm-1": 11, "speed_km_per_s": 1.2, "lifetime_ps": 64, "percent_of_heat": 2.6}], "heat_capacity_weighted_anharmonic_linewidth_percent_of_frequency": 5.2, "cubic_forces_at_classical_thermal_displacements_percent_of_harmonic": 25, "four_phonon_percent_of_heat_carrying_phonons_scattering": 37, "tunnelling_percent_of_conductivity": 14}, "ground_state": {"method": "r²SCAN+rVV10", "program": "dft", "energy_above_hull_meV_per_atom": 52, "magnetic_order": "none"}, "notes_on_the_results": {"notes": ["The conductivity would be 64% higher without four-phonon scattering, and unchanged in the relaxation-time approximation.", "Our own correction for the longest sound waves, which phono3py's mesh samples poorly, gives 15% of the conductivity.", "The grains' walls are taken to scatter every phonon. The conductivity in grains includes 0.09 W/(m K) of tunnelling, which was calculated again with the walls' scattering added to the modes' widths. The values by axis within one grain include tunnelling.", "Tunnelling isn't calculated again for the mean values without four-phonon scattering and with one isotope of each element, but is held at 0.09 W/(m K).", "By the fitted force constants, the lowest optical mode at Γ is 28 cm⁻¹, moving the atoms mostly perpendicular to c, with 55% of its kinetic energy on Ag (28% on Ag2 and 27% on Ag1) and 45% on Te; and the lowest mode of the waves that double the cell, at q = (1/2, 1/2, 0), is 16 cm⁻¹, moving the atoms mostly perpendicular to c, with 51% of its kinetic energy on Ag (51% on Ag1) and 49% on Te. Under 40 cm⁻¹ the fit can be off by tens of cm⁻¹, and can hide a weak instability. A mode can be low because its atoms are heavy, so these shares needn't show which atom is held most loosely.", "At 300 K its phonons are strongly damped. Heat then also shifts their frequencies, which is left out, and can change the value by a third or more.", "A separate calculation of its harmonic spectrum, by frozen waves, found no imaginary mode at its own wavevectors."]}, "run_times": {"this_property": ["Drawing of randomly displaced supercells: 1 s on 4 vCPUs (AMD EPYC).", "r²SCAN+rVV10 single point, 136 runs: from 7 s (27 atoms, 9 k-points) to 31 s (45 atoms, 12 k-points) on 16 vCPUs (AMD EPYC), summing to 38 min.", "r²SCAN DFPT permittivity and Born charges with their ground state (9 atoms, 5×5×5 k-mesh, further k-points of its own for the field's response): 26 s on 16 vCPUs (AMD EPYC).", "phono3py and FourPhonon, phonon Boltzmann transport with three-phonon scattering and randomly sampled four-phonon processes, after a fit of force constants to given forces (9 atoms, 1,210 three-phonon q-points): 3.4 min on 16 vCPUs (AMD EPYC).", "Together these used 11 vCPU-hours."]}}